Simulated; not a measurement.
{"formula": "PuPt", "space_group": "Cmcm", "property": "surface energy and work function", "of": {"face": "(1 1 0)", "termination": "Pt, with Pu at 1.00 Å beneath it as cut"}, "method": {"name": "r²SCAN on a slab", "program": "dft", "known_error": "In our r²SCAN tests on four faces of Fe and Ni, work functions were 0.25 to 1.0 eV too low, and Fe's mean surface energy matched measurement; other magnets' are untested."}, "notes": ["The slab was started in the crystal's magnetic order, and no other was tried at the face.", "Its f electrons can settle in other orbitals than the crystal's, which isn't checked directly. In our tests that moved a metal's surface energy by about 0.1 J/m², and made an oxide's far too high.", "The surface stress is rough: in our test on one face of a metal, it went from 0.8 to 1.9 N/m with the mesh and the thickness.", "The moments are sizes, for each element's outermost atoms, however deep those lie. Each is within a sphere whose radius is about 0.4 of its atom's shortest bond, so a change in that bond at the face changes the value by that alone.", "The cut breaks 23.7 Pu–Pt (2.98 to 3.14 Å) and 7.9 Pt–Pt (2.94 Å) bonds per nm², for the two new faces together.", "The slab is bare and stoichiometric. A learned potential (PET-OMat) chose its cut and starting positions, from which r²SCAN relaxed it. A reconstruction may have been missed, and no other thickness was tried.", "The values leave out spin–orbit coupling.", "The remaining notes are on the crystal's structure and ground state.", "A partly filled 5f shell has several states in r²SCAN, and a calculation can end in one that is up to 0.1 eV per atom above the lowest, with another gap and another ranking of the magnetic orders. In our tests, r²SCAN's volumes for metals with moments on plutonium ran from 6% too small to 10% too large.", "The ground state's moments on plutonium are the spins alone, without the orbital moments that spin–orbit coupling brings. The real moments on plutonium, and their order, may be quite different, and in many such metals they vanish.", "DFT can miss strong correlation in the 5f bands of plutonium, so the real states at the Fermi level may be quite different.", "r²SCAN can give a metal moments that are too large, or that the real one lacks, and can choose the wrong order."], "caution": "The crystal's structure or ground state is in some doubt; see the notes after the results.", "structure": {"cell": {"a": 3.883, "b": 10.869, "c": 4.392}, "sites": [["Pu", "4c", 0, 0.1375, 0.25], ["Pt", "4c", 0, 0.4102, 0.25]], "relaxed_in": "r²SCAN", "starting_structure": "a calculated one from the Materials Project", "slab": {"atoms": 24, "thickness_A": 11.0, "surface_cell": {"a": 4.39, "b": 11.54, "gamma": 90.0}}}, "values": {"surface_energy_J_per_m2": 1.26, "work_function_eV": 3.67, "tensile_surface_stress_averaged_over_directions_N_per_m": 0.8, "outer_atoms_move_out_from_slab_middle_A": {"Pt": -0.31}, "moment_within_spheres_of_topmost_atoms_μB": {"Pu": 5.0}, "their_moment_within_spheres_in_the_crystal_μB": {"Pu": 4.89}}, "ground_state": {"method": "r²SCAN", "program": "dft", "energy_above_hull_meV_per_atom": 0, "magnetic_order": "antiferromagnetic", "kind_of_order_is_decided_in_this_method": false}, "notes_on_the_results": {"notes": ["Another cut of this face gives 1.3 J/m².", "The remaining notes are on the crystal's structure and ground state.", "The magnetic order is undecided, since the lowest states are too close to rank with confidence.", "Spin–orbit coupling takes the ground state's density of states at the Fermi level from 0.85 to 1.10 per eV per atom. So large a change may come from a sharp peak, and is then unreliable."]}, "run_times": {"this_property": ["The learned potential PET-OMat, first guess at the structure, which DFT may not use (8 atoms): 7 s on 4 vCPUs (Intel Xeon).", "The learned potential PET-OMat, screening and relaxations of candidate slabs, 3 runs (at most 96 atoms): from 23 s (1 face) to 2.0 min (13 faces) on 16 vCPUs (AMD EPYC), summing to 3.0 min.", "r²SCAN relaxation in a fixed cell (8 atoms, 90 k-points, spin-polarised, cell with vacuum, 4 steps): 23 min on 4 vCPUs (AMD EPYC 7R43).", "r²SCAN relaxation in a fixed cell (24 atoms, 40 k-points, spin-polarised, cell with vacuum, 4 steps): 51 min on 32 vCPUs (Intel Xeon).", "r²SCAN relaxation in a fixed cell, 2 runs (24 atoms, 36 k-points, spin-polarised, cell with vacuum): 19 min (3 steps) and 30 min (8 steps) on 16 vCPUs (Intel Xeon).", "r²SCAN single point, 4 runs (8 atoms, spin-polarised): from 87 s (1,050 k-points) to 4.1 min (182 k-points, cell with vacuum) on 16 vCPUs (Intel Xeon), summing to 9.6 min.", "r²SCAN single point, 3 runs (24 atoms, spin-polarised, cell with vacuum): from 41 min (70 k-points) to 81 min (65 k-points) on 32 vCPUs (Intel Xeon), summing to 2.9 h.", "r²SCAN relaxation in a fixed cell, with its SCF unconverged (24 atoms, 40 k-points, spin-polarised, cell with vacuum): 8.8 min on 16 vCPUs (Intel Xeon).", "r²SCAN single point, with its SCF unconverged, 3 runs (24 atoms, spin-polarised, cell with vacuum): from 12 min (70 k-points) to 16 min (65 k-points) on 16 vCPUs (Intel Xeon), summing to 41 min.", "Together these used 152 vCPU-hours.", "These runs were for 4 cuts of its faces together."]}}